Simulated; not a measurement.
{"material": "amorphous SiO₂/largely crystalline HfO₂ with an oxide layer of 75% P and 25% Ba", "family": "dipole layers between amorphous silica and largely crystalline hafnia", "design": {"dopant": "P", "codopant": "Ba", "share": 25}, "added_cations_1e14_per_cm2": {"Ba": 1.81, "P": 5.44}, "method": "Learned potentials made this structure. NEP89 quenched the two films, and PET-MAD relaxed them, and then, with every mass set to 25 u, melted the middle of the stack at 5000 K, held it at 3200 K for 4.5 ps, cooled it to 1400 K in 9 ps and then to 100 K, and relaxed it. r²SCAN at 500 eV (PAW, Γ point, dipole correction) then relaxed it for up to 12 steps, towards 0.12 eV/Å. Atoms tagged 0 stayed where the potentials put them, and those tagged 2 moved as one body. The undoped stacks' and crystalline oxides' values were calculated beforehand in the DFT code, with the same PAW files. A threshold shift is the vacuum step of a blank, which is the same stack with a layer of HfO₂, less this stack's. In trials with P alone, no chain of bonds joined the silica to the hafnia in 3 of 16 cells. The shift of such a cell is that of two separate faces with the oxide between them, and not of a bonded gate stack.", "check_against_measurements": "This method missed its check: for six elements, differences between mean shifts were 0.32 V off, where 0.25 was allowed and predicting no change gives 0.44. That supports a large change's direction, and not its size. The other quantities are unchecked. No measured shift was compared for Ba. No measured shift was compared for P.", "limits": "There is no silicon channel, gate metal or fixed charge, and the layer was put at the interface by hand. The potentials have no explicit long-range electrostatics. PET-MAD's energies favour large dipoles more than r²SCAN's do, so it probably exaggerates differences between layers. The slab's free faces can set its gap. The melt's height is fixed by an assumed volume for each oxide, which the added thickness mostly repeats.", "note": "This is one small glass. Its step scatters from glass to glass by 0.6 to 1.2 V, depending on the layer, so only the mean of many is a prediction. A state's shares are as the DFT code divides it among the atoms, and another division would give other shares.", "zero_of_the_shifts": "The blank only adds HfO₂ to HfO₂, which should shift nothing, yet its vacuum step lies 0.26 ± 0.05 V from that of the stack with no layer, for an unknown cause. So the zero of these shifts is unsure by about that much, and those from the blank were mostly more negative than the measured ones.", "threshold_shift_of_all_cells_V": {"mean": -0.817, "standard_error": 0.097, "cells": 127, "mean_from_the_stack_with_no_layer": -0.553}, "r2SCAN": {"vacuum_step_hafnia_less_silica_eV": 0.359, "slab_gap_eV": 3.635, "highest_filled_state_shares": {"Si": 0.0, "O": 0.95, "Hf": 0.05, "P": 0.0, "Ba": 0.0}, "lowest_empty_state_shares": {"Si": 0.3, "O": 0.69, "Hf": 0.0, "P": 0.0, "Ba": 0.01}, "threshold_shift_V": -2.191, "largest_force_left_eV_per_angstrom": 0.067, "dopants": {"Ba": {"effective_coordination_number": 6.43, "oxygen_bond_angstrom": 2.726, "share_of_its_oxygens_on_Si": 0.07, "share_of_its_oxygens_on_Hf": 0.64}, "P": {"effective_coordination_number": 3.9, "oxygen_bond_angstrom": 1.538, "share_of_its_oxygens_on_Si": 0.05, "share_of_its_oxygens_on_Hf": 0.68}}, "Si_O_Si_bridges": 47, "oxygens_on_one_Si": 2, "O_O_bonds": 0}, "structure_from_the_learned_potentials": {"cell_angstrom": [10.5, 10.5, 30.0], "elements": "Si O O O O Si O Si O O O O O O O O Si O O O O Si Si O Si Si Si Si O O O O O O O O O Si O O O Si Si O O O Si O Si Si Si Si O O Si O O O O O O O Si Si O O Si Si O Si O O Hf O O O Hf O O Hf O Hf Hf Hf O O O Hf Hf Hf O O O O O O O O O O O Hf O Hf Hf O O O Hf Hf O Hf O Hf O O O O O Hf Hf O O O O O Hf O O O O Hf Hf O Hf O O O O O O O Hf Hf O O P O O O Ba O P O O O Ba O O O O O P O P O P P O", "tags": "1111100110011010000000000111011101111111110010011001101101101011000000012121111111212112121212121221222211211111112122222122211122122111222212221111111111111111111111111", "positions_angstrom": [[1.706, 9.418, 11.205], [6.094, 3.523, 10.982], [9.683, 2.062, 11.906], [2.501, 8.003, 10.914], [3.968, 0.303, 10.057], [8.188, 0.898, 6.705], [1.486, 5.811, 5.056], [3.583, 1.026, 11.453], [0.977, 6.294, 12.04], [5.612, 6.841, 7.052], [10.018, 4.666, 8.315], [8.546, 3.651, 10.036], [1.403, 6.554, 14.653], [2.063, 1.444, 7.676], [8.737, 8.975, 10.319], [3.98, 1.221, 5.727], [5.26, 0.381, 6.298], [0.76, 6.857, 7.371], [5.217, 0.581, 7.898], [10.128, 4.132, 5.809], [8.543, 2.496, 7.031], [6.962, 6.324, 7.851], [1.515, 7.2, 5.965], [6.756, 0.891, 5.893], [4.861, 9.972, 9.006], [2.172, 6.401, 10.968], [9.227, 2.196, 10.291], [8.26, 1.229, 12.199], [9.312, 0.175, 5.73], [2.906, 2.549, 11.464], [7.702, 5.362, 11.888], [3.317, 5.329, 11.464], [3.102, 7.544, 6.179], [0.298, 9.109, 11.936], [5.005, 1.253, 12.18], [2.571, 10.446, 12.149], [6.234, 9.4, 9.656], [0.931, 5.558, 13.471], [1.432, 10.261, 9.855], [10.343, 1.706, 9.217], [6.742, 5.514, 9.305], [5.761, 2.68, 12.345], [1.259, 4.335, 5.769], [4.125, 8.691, 8.313], [1.629, 5.82, 9.583], [7.865, 5.227, 6.985], [2.407, 1.551, 6.045], [8.777, 7.601, 12.67], [8.495, 6.073, 13.103], [0.943, 5.465, 8.192], [9.067, 4.085, 7.064], [7.725, 9.162, 9.047], [7.188, 2.183, 12.986], [0.387, 9.993, 7.595], [9.184, 8.961, 11.875], [9.822, 5.254, 13.591], [1.448, 0.438, 5.35], [8.517, 10.215, 12.706], [4.638, 3.652, 13.08], [7.754, 7.709, 8.284], [7.942, 1.184, 10.567], [8.077, 10.421, 8.05], [7.268, 4.549, 10.513], [3.193, 3.932, 12.336], [0.643, 8.482, 5.412], [5.111, 9.277, 5.973], [0.287, 9.986, 5.972], [4.492, 8.036, 6.857], [2.027, 2.975, 5.312], [0.948, 0.635, 8.596], [1.867, 4.512, 7.272], [1.932, 4.236, 13.374], [8.436, 9.695, 23.406], [8.846, 4.981, 16.393], [4.556, 9.688, 24.892], [3.297, 2.633, 21.19], [7.586, 9.611, 19.45], [6.58, 4.47, 19.388], [0.939, 0.821, 18.418], [4.838, 4.561, 20.694], [7.187, 2.091, 17.74], [4.484, 7.752, 20.767], [0.602, 0.934, 24.503], [2.542, 9.588, 18.07], [7.321, 0.946, 23.123], [5.98, 6.18, 21.216], [2.358, 7.537, 17.404], [5.853, 0.941, 24.516], [0.72, 7.512, 16.275], [3.194, 6.179, 23.412], [4.001, 9.666, 21.377], [1.747, 9.681, 24.93], [4.397, 6.182, 19.172], [4.556, 6.183, 24.894], [3.289, 6.057, 21.287], [1.748, 6.178, 24.93], [0.613, 1.767, 20.59], [7.001, 6.195, 24.944], [1.751, 2.68, 24.93], [8.693, 6.171, 21.209], [4.606, 4.438, 22.928], [0.604, 7.932, 24.507], [4.602, 0.936, 22.931], [0.603, 4.431, 24.506], [2.212, 2.409, 19.374], [6.204, 8.182, 19.698], [4.559, 2.69, 24.885], [2.584, 2.626, 17.275], [7.338, 2.588, 19.746], [9.922, 8.033, 20.833], [8.751, 7.853, 19.192], [2.346, 6.228, 19.153], [4.014, 3.543, 18.922], [10.161, 4.616, 20.828], [9.849, 0.946, 22.919], [2.775, 5.083, 17.401], [9.853, 7.94, 22.923], [4.606, 7.931, 22.934], [9.806, 9.695, 24.877], [5.852, 4.441, 24.518], [8.439, 6.194, 23.412], [0.87, 9.405, 16.656], [7.324, 7.943, 23.126], [7.002, 2.692, 24.938], [6.998, 9.692, 24.935], [8.439, 9.432, 21.289], [7.262, 6.351, 19.667], [5.838, 2.767, 21.058], [2.075, 0.931, 23.115], [9.807, 6.189, 24.885], [8.739, 3.13, 21.066], [8.437, 2.695, 23.407], [3.192, 9.682, 23.413], [0.648, 6.509, 20.454], [4.618, 0.998, 20.847], [2.783, 8.231, 19.655], [9.85, 4.443, 22.922], [2.079, 7.93, 23.122], [7.324, 4.448, 23.128], [2.075, 4.431, 23.117], [3.344, 0.678, 19.288], [9.809, 2.691, 24.879], [5.855, 7.938, 24.521], [3.192, 2.683, 23.408], [7.567, 6.089, 14.541], [5.704, 0.73, 16.253], [0.051, 0.652, 19.714], [4.963, 9.071, 15.116], [3.225, 0.124, 16.243], [9.087, 4.826, 18.944], [4.6, 6.623, 16.163], [7.522, 10.078, 17.478], [7.244, 0.913, 16.751], [7.079, 6.584, 17.046], [0.41, 9.725, 20.18], [0.299, 5.954, 17.605], [0.444, 1.355, 15.81], [4.73, 3.901, 16.425], [9.063, 0.822, 19.416], [4.594, 9.262, 17.601], [10.428, 3.382, 17.374], [9.183, 7.43, 15.874], [4.648, 10.017, 16.228], [8.22, 1.152, 15.647], [3.608, 3.781, 17.387], [6.402, 0.655, 19.949], [8.129, 6.352, 16.002], [9.866, 4.726, 17.608], [1.373, 4.259, 19.775]]}, "structure_after_r2SCAN": {"cell_angstrom": [10.5, 10.5, 30.0], "elements": "Si O O O O Si O Si O O O O O O O O Si O O O O Si Si O Si Si Si Si O O O O O O O O O Si O O O Si Si O O O Si O Si Si Si Si O O Si O O O O O O O Si Si O O Si Si O Si O O Hf O O O Hf O O Hf O Hf Hf Hf O O O Hf Hf Hf O O O O O O O O O O O Hf O Hf Hf O O O Hf Hf O Hf O Hf O O O O O Hf Hf O O O O O Hf O O O O Hf Hf O Hf O O O O O O O Hf Hf O O P O O O Ba O P O O O Ba O O O O O P O P O P P O", "tags": "1111100110011010000000000111011101111111110010011001101101101011000000012121111111212112121212121221222211211111112122222122211122122111222212221111111111111111111111111", "positions_angstrom": [[1.695, 9.433, 11.21], [6.051, 3.455, 10.909], [9.666, 2.023, 11.89], [2.506, 8.028, 10.931], [3.962, 0.273, 10.056], [8.188, 0.898, 6.705], [1.486, 5.811, 5.056], [3.587, 1.031, 11.426], [0.89, 6.181, 11.766], [5.612, 6.841, 7.052], [10.018, 4.666, 8.315], [8.509, 3.596, 9.972], [1.49, 6.508, 14.273], [2.063, 1.444, 7.676], [8.79, 8.979, 10.263], [3.98, 1.221, 5.727], [5.26, 0.381, 6.298], [0.76, 6.857, 7.371], [5.217, 0.581, 7.898], [10.128, 4.132, 5.809], [8.543, 2.496, 7.031], [6.962, 6.324, 7.851], [1.515, 7.2, 5.965], [6.756, 0.891, 5.893], [4.861, 9.972, 9.006], [2.211, 6.422, 10.89], [9.188, 2.15, 10.288], [8.244, 1.197, 12.232], [9.312, 0.175, 5.73], [2.954, 2.558, 11.321], [7.634, 5.331, 11.778], [3.36, 5.38, 11.434], [3.102, 7.544, 6.179], [0.294, 9.13, 11.952], [4.984, 1.238, 12.19], [2.545, 10.489, 12.142], [6.238, 9.396, 9.644], [0.898, 5.468, 13.213], [1.438, 10.256, 9.844], [10.324, 1.687, 9.21], [6.698, 5.475, 9.254], [5.747, 2.666, 12.318], [1.259, 4.335, 5.769], [4.125, 8.691, 8.313], [1.808, 5.847, 9.459], [7.865, 5.227, 6.985], [2.407, 1.551, 6.045], [8.791, 7.534, 12.538], [8.494, 6.009, 12.954], [0.943, 5.465, 8.192], [9.067, 4.085, 7.064], [7.731, 9.163, 9.045], [7.172, 2.196, 12.957], [0.387, 9.993, 7.595], [9.18, 8.938, 11.837], [9.811, 5.149, 13.364], [1.448, 0.438, 5.35], [8.461, 10.152, 12.647], [4.621, 3.664, 13.005], [7.754, 7.709, 8.284], [7.907, 1.155, 10.583], [8.077, 10.421, 8.05], [7.219, 4.485, 10.443], [3.208, 3.934, 12.216], [0.643, 8.482, 5.412], [5.111, 9.277, 5.973], [0.287, 9.986, 5.972], [4.492, 8.036, 6.857], [2.027, 2.975, 5.312], [0.948, 0.635, 8.596], [1.867, 4.512, 7.272], [1.877, 4.138, 13.157], [8.871, 9.354, 22.906], [9.061, 4.741, 16.016], [4.99, 9.347, 24.392], [3.742, 2.303, 20.695], [8.028, 9.295, 18.936], [6.987, 4.147, 18.916], [1.345, 0.63, 17.924], [5.277, 4.22, 20.22], [7.614, 1.792, 17.229], [4.921, 7.435, 20.281], [1.036, 0.592, 24.003], [2.937, 9.298, 17.662], [7.756, 0.605, 22.623], [6.391, 5.857, 20.733], [2.659, 7.238, 16.974], [6.287, 0.6, 24.016], [0.946, 7.326, 15.989], [3.628, 5.838, 22.912], [4.451, 9.338, 20.876], [2.181, 9.34, 24.43], [4.819, 5.899, 18.654], [4.99, 5.842, 24.394], [3.714, 5.706, 20.769], [2.182, 5.837, 24.431], [1.066, 1.395, 20.149], [7.435, 5.854, 24.444], [2.185, 2.339, 24.43], [9.126, 5.852, 20.706], [5.04, 4.097, 22.429], [1.038, 7.59, 24.007], [5.036, 0.595, 22.431], [1.037, 4.09, 24.006], [2.638, 2.105, 18.917], [6.635, 7.895, 19.244], [4.993, 2.349, 24.386], [2.999, 2.323, 16.788], [7.77, 2.276, 19.252], [10.353, 7.706, 20.334], [9.193, 7.531, 18.683], [2.768, 5.902, 18.699], [4.41, 3.255, 18.436], [10.563, 4.288, 20.35], [10.283, 0.604, 22.419], [3.145, 4.778, 16.919], [10.287, 7.599, 22.424], [5.04, 7.59, 22.434], [10.24, 9.354, 24.377], [6.287, 4.1, 24.018], [8.873, 5.853, 22.912], [1.201, 9.191, 16.327], [7.758, 7.602, 22.626], [7.436, 2.351, 24.438], [7.433, 9.351, 24.436], [8.893, 9.11, 20.77], [7.655, 6.039, 19.182], [6.279, 2.429, 20.571], [2.509, 0.59, 22.615], [10.241, 5.848, 24.385], [9.16, 2.783, 20.585], [8.871, 2.354, 22.908], [3.626, 9.341, 22.913], [1.078, 6.181, 19.971], [5.068, 0.663, 20.358], [3.205, 7.918, 19.195], [10.285, 4.102, 22.423], [2.514, 7.589, 22.622], [7.758, 4.107, 22.628], [2.51, 4.09, 22.617], [3.765, 0.357, 18.808], [10.244, 2.35, 24.379], [6.289, 7.597, 24.021], [3.626, 2.342, 22.908], [7.62, 5.978, 14.393], [6.093, 0.422, 15.78], [0.478, 0.352, 19.206], [5.353, 8.783, 14.619], [3.604, -0.195, 15.753], [9.481, 4.391, 18.476], [4.927, 6.38, 15.799], [7.969, 9.789, 16.948], [7.649, 0.622, 16.238], [7.362, 6.319, 16.895], [0.845, 9.385, 19.549], [0.615, 5.622, 17.133], [0.948, 1.064, 15.307], [5.123, 3.63, 15.946], [9.491, 0.523, 18.922], [4.978, 8.936, 17.104], [10.771, 3.106, 16.7], [9.389, 7.216, 15.612], [5.03, 9.714, 15.741], [8.584, 0.885, 15.099], [4.002, 3.491, 16.903], [6.827, 0.327, 19.42], [8.356, 6.136, 15.79], [10.2, 4.397, 17.11], [1.746, 3.915, 19.268]]}, "run_times": ["melt and quench of 2 cells with the learned potential PET-MAD, 64 runs (169 atoms): 2,009 to 7,471 s each on 4 vCPUs (AMD EPYC, Intel Xeon).", "r²SCAN relaxation, 128 runs (169 atoms): 152 to 1,384 s each on 16 vCPUs (AMD EPYC, Intel Xeon).", "HSE06 single point, 4 runs (169 atoms): 619 to 763 s each on 16 vCPUs (AMD EPYC)."]}